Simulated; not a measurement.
{"formula": "Ba2V2TeO10", "space_group": "Pbca", "property": "refractive index and optical absorption", "method": {"name": "r²SCAN by independent particles, moved to HSE06's gap, without excitons, local fields, phonons or spin–orbit coupling", "program": "dft", "known_error": "In our tests on 54 crystals with direct gaps over 1.2 eV, it missed the refractive index measured below the gap by 3% on average, while Abbe numbers were about a quarter too high, and absorption near the edge was often only half the measured."}, "notes": ["If p, d or f levels of Te form a band edge, spin–orbit coupling mixes them, which can brighten a weak or forbidden transition, though not one that parity forbids, and can shrink the spread between polarisations.", "The onsets share the error of HSE06's gap. In our tests on 35 oxides of early transition metals to which it gave over 4 eV, HSE06's gap was always wider than the measured one, mostly an edge of absorption, by 1.0 eV on average.", "Coordinates of k are in the reciprocal axes of the conventional cell.", "The remaining notes are on the crystal's structure and ground state.", "In our tests on thirteen oxides of pentavalent V, the gap in r²SCAN was from 13% narrower than the measured one to 30% wider, and more often wider."], "structure": {"cell": {"a": 7.184, "b": 12.254, "c": 9.576}, "sites": [["Ba", "8c", 0.0219, 0.1454, 0.3954], ["V", "8c", 0.2235, 0.101, 0.7601], ["Te", "4a", 0, 0, 0], ["O", "8c", 0.0652, 0.5835, 0.8309], ["O", "8c", 0.0904, 0.1372, 0.9274], ["O", "8c", 0.1214, 0.5591, 0.3423], ["O", "8c", 0.2228, 0.2269, 0.6975], ["O", "8c", 0.2366, 0.5157, 0.6006]], "relaxed_in": "r²SCAN", "starting_structure": "a guess, made by putting other elements into another crystal's structure, and relaxing or resizing it with learned potentials"}, "values": {"refractive_index_at_long_wavelengths": 2.04, "electronic_permittivity": 4.18, "refractive_index_at_589_nm": 2.1, "refractive_index_at_589_nm_by_polarisation": {"along a": 2.11, "along b": 2.12, "along c": 2.08}, "birefringence_at_long_wavelengths": 0.033, "birefringence_at_589_nm": 0.035, "abbe_number": 23, "onset_of_direct_absorption_at_1_per_μm_eV": 4.36, "onset_above_band_gap_eV": 0.09, "onset_of_direct_absorption_at_10_per_μm_eV": 4.62, "direct_absorption_at_589_nm_per_μm": 0, "efficiency_of_an_ideal_solar_cell_0.5_μm_thick_by_direct_absorption_percent": 0.0}, "ground_state": {"method": "r²SCAN", "program": "dft", "energy_above_hull_meV_per_atom": 0, "magnetic_order": "none"}, "notes_on_the_results": {"notes": ["Every transition is moved up by 1.22 eV, which makes the least direct gap 4.32 eV, as in HSE06. The band gap in HSE06 is 4.27 eV, and without phonons nothing is absorbed between the two.", "The transition across r²SCAN's least direct gap, at a point near k = (0.1, 0.03, 0.15), is forbidden or nearly so: its Kane energy 2|p|²/m is under 0.01 eV. The first transition at that point whose mean Kane energy is 1 eV or more lies 0.54 eV higher.", "Some polarisation reaches 1 per μm at 4.33 eV, and at 4.41 eV all of them do, a spread of 0.08 eV. By axis, it is first reached at 4.41 eV along a, 4.40 eV along b and 4.33 eV along c.", "Up to 11 eV, the mean ε₂, smoothed by 0.1 eV, has peaks of 5.0 at 5.3 eV and 4.7 at 8.2 eV."]}, "run_times": {"this_property": ["HSE06 single point with band energies (60 atoms, 8 k-points, bands at 6 k-points): 66 s on 32 vCPUs (AMD EPYC).", "r²SCAN single point with independent-particle optics (60 atoms, 24 k-points, 503 bands, k·p interpolation between the k-points): 98 s on 16 vCPUs (AMD EPYC).", "r²SCAN single point with independent-particle optics (60 atoms, 24 k-points, 1 k-point for the optics, 174 empty bands): 47 s on 16 vCPUs (AMD EPYC).", "Together these used 74 vCPU-minutes."]}}